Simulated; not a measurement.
{"formula": "TaNbCo2Sn2", "space_group": "Pm", "property": "Mössbauer parameters", "of": {"nucleus": "119Sn"}, "method": {"name": "r²SCAN", "program": "dft", "known_error": "In our tests its isomer shifts missed 27 measured ones by 0.12 mm/s on average, and its splittings were typically a quarter off, and too large for tin(II)."}, "notes": ["The parameters are for atoms at rest. Velocities are for the γ ray of 23.87 keV. The splitting has the sign of eQVzz, for the excited level's tabulated quadrupole moment Q of −132 mb (Stone, IAEA, INDC(NDS)-0833, 2021). A site's number counts its element's sites in the structure's order.", "The isomer shift is against CaSnO₃ or SnO₂, from the density at the nucleus by a straight line that is fitted to the measured shifts of 27 sites. How well it ranks similar crystals hasn't been tested.", "Spin–orbit coupling is left out, which can move the gradients at and beside Ta and Sn. In our tests it moved some heavy elements' by next to nothing, and Bi's in Bi₂Se₃ by over half.", "The remaining notes are on the crystal's structure and ground state.", "In an intermetallic compound, boride, carbide or silicide of a transition metal, the gap in r²SCAN can be too wide as well as too narrow."], "values": {"sites": {"Sn1": {"isomer_shift_mm_per_s": 1.42, "quadrupole_splitting_mm_per_s": -0.03, "Vzz_1e21_V_per_m2": 0.32, "asymmetry": 0.09, "Vzz_axis": "at 54° to its shortest bond (to Co)"}, "Sn2": {"isomer_shift_mm_per_s": 1.39, "quadrupole_splitting_mm_per_s": -0.05, "Vzz_1e21_V_per_m2": 0.59, "asymmetry": 0.46, "Vzz_axis": "at 61° to its shortest bond (to Co)"}, "Sn3": {"isomer_shift_mm_per_s": 1.44, "quadrupole_splitting_mm_per_s": 0.04, "Vzz_1e21_V_per_m2": -0.45, "asymmetry": 0.01, "Vzz_axis": "along b"}, "Sn4": {"isomer_shift_mm_per_s": 1.41, "quadrupole_splitting_mm_per_s": 0.05, "Vzz_1e21_V_per_m2": -0.65, "asymmetry": 0.2, "Vzz_axis": "towards a neighbouring Co"}, "Sn5": {"isomer_shift_mm_per_s": 1.42, "quadrupole_splitting_mm_per_s": 0.05, "Vzz_1e21_V_per_m2": -0.54, "asymmetry": 0.67, "Vzz_axis": "at 20° to its shortest bond (to Co)"}, "Sn6": {"isomer_shift_mm_per_s": 1.39, "quadrupole_splitting_mm_per_s": 0.03, "Vzz_1e21_V_per_m2": -0.32, "asymmetry": 0.1, "Vzz_axis": "at 55° to its shortest bond (to Co)"}, "Sn7": {"isomer_shift_mm_per_s": 1.4, "quadrupole_splitting_mm_per_s": 0.06, "Vzz_1e21_V_per_m2": -0.66, "asymmetry": 0.24, "Vzz_axis": "towards a neighbouring Co"}, "Sn8": {"isomer_shift_mm_per_s": 1.38, "quadrupole_splitting_mm_per_s": -0.04, "Vzz_1e21_V_per_m2": 0.43, "asymmetry": 0.08, "Vzz_axis": "along a"}}, "mean_isomer_shift_mm_per_s": 1.41}, "structure": {"cell": {"a": 8.379, "b": 4.19, "c": 12.569, "beta": 109.47}, "sites": [["Ta", "1a", 0, 0, 0], ["Ta", "1a", 0.2498, 0, 0.4998], ["Ta", "1a", 0.4998, 0, -0.0001], ["Ta", "1b", 0.6249, 0.5, 0.7498], ["Nb", "1a", 0.75, 0, 0.4999], ["Nb", "1b", 0.1249, 0.5, 0.7499], ["Nb", "1b", 0.3751, 0.5, 0.25], ["Nb", "1b", 0.8748, 0.5, 0.2499], ["Co", "1a", 0.1877, 0, 0.8754], ["Co", "1a", 0.437, 0, 0.3752], ["Co", "1a", 0.6873, 0, 0.8749], ["Co", "1a", 0.9381, 0, 0.3751], ["Co", "1b", 0.062, 0.5, 0.1243], ["Co", "1b", 0.3129, 0.5, 0.6248], ["Co", "1b", 0.5622, 0.5, 0.1243], ["Co", "1b", 0.812, 0.5, 0.6252], ["Sn", "1a", 0.1248, 0, 0.2497], ["Sn", "1a", 0.3753, 0, 0.7499], ["Sn", "1a", 0.6248, 0, 0.2497], ["Sn", "1a", 0.8748, 0, 0.7503], ["Sn", "1b", 0.0004, 0.5, 0.5001], ["Sn", "1b", 0.2499, 0.5, 0.9999], ["Sn", "1b", 0.4997, 0.5, 0.5001], ["Sn", "1b", 0.7497, 0.5, 0.9995]], "relaxed_in": "r²SCAN", "starting_structure": "a calculated one from the Open Quantum Materials Database"}, "ground_state": {"method": "r²SCAN", "program": "dft", "energy_above_hull_meV_per_atom": 0, "magnetic_order": "none"}, "notes_on_the_results": {"notes": ["By Löwdin's projections, Sn2's valence shell holds 1.31 s and 3.15 p electrons, of which the p orbital along the axis of Vzz holds 1.05 electrons, and the two across it 1.05 each on average; Sn4's valence shell holds 1.31 s and 3.13 p electrons, of which the p orbital along the axis of Vzz holds 1.05 electrons, and the two across it 1.04 each on average; Sn7's valence shell holds 1.30 s and 3.13 p electrons, of which the p orbital along the axis of Vzz holds 1.05 electrons, and the two across it 1.04 each on average. These counts move charge from anions to cations, so they compare only between sites with like neighbours, and to about 0.03 electron. In our tests an imbalance of under 0.2 electron followed the gradient poorly. In a few test crystals an s electron was worth about +3.6 mm/s of shift, and a p electron −0.4."]}, "run_times": {"this_property": ["r²SCAN single point with electric field gradients (24 atoms, 120 k-points): 84 s on 16 vCPUs (AMD EPYC).", "r²SCAN single point (24 atoms, 120 k-points): 81 s on 16 vCPUs (AMD EPYC).", "Together these used 44 vCPU-minutes."]}}